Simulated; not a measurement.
{"formula": "Sc6ReO12", "space_group": "R-3", "property": "dielectric response", "method": {"name": "r²SCAN finite displacements for the vibrations and the Born charges, by forces and Berry phases, and HSE06 perturbation theory for the electronic permittivity, at 0 K, in its magnetic order", "program": "dft", "known_error": "In our tests of this method on magnetic insulators in which HSE06 gave a value, most of them with a U, the electronic permittivity was typically 5% from the measured one (12 crystals, whose mean errors reached 10%), and the static one typically 7% (15, many measured at room temperature, whose mean errors reached 21%), but no tested crystal had a moment on a 4d or 5d metal."}, "notes": ["Perturbation theory here doesn't take r²SCAN with spin, so the electronic permittivity is HSE06's, on the same structure.", "The indices and the reflectance, at normal incidence, hold well below the gap and above the vibrations, and the polarisability is by Clausius and Mossotti's relation. A single permittivity is a mean over directions, and the single index and the reflectance follow from the mean electronic permittivity. The principal indices are listed lowest first, and the birefringence is their spread.", "Tensors have x along a and y in the plane of a and b, and a Born tensor is that of the atom at its site's listed position, with a row for each direction of the field. An element's sites are numbered in the structure's order.", "The listed frequencies are harmonic, at Γ and transverse, with each degenerate set given once. Stability away from Γ wasn't calculated.", "The values leave out spin–orbit coupling.", "The remaining notes are on the crystal's structure and ground state.", "The magnetic orders were compared without spin–orbit coupling, which is strong on Re, and can change which is lowest.", "r²SCAN can choose the wrong magnetic order, or give one to a crystal that really has none."], "caution": "Some of these results are doubtful; see the notes after them.", "values": {"static_permittivity": 26.3, "electronic_permittivity": 4.63, "ionic_permittivity": 21.7, "refractive_index": 2.15, "principal_refractive_indices": [2.117, 2.168, 2.168], "birefringence": 0.051, "reflectance_below_the_gap": 0.133, "electronic_polarisability_Å3_per_formula_unit": 28.1, "static_permittivity_tensor": [[29.1, 0, 0], [0, 29.1, 0], [0, 0, 20.7]], "electronic_permittivity_tensor": [[4.7, 0, 0], [0, 4.7, 0], [0, 0, 4.48]], "born_charges_e": [{"site": "Sc", "mean": 4.02, "tensor": [[4.15, 0.31, -0.36], [0.21, 3.96, -0.48], [-0.46, 0.18, 3.94]]}, {"site": "Re", "mean": 7.71, "tensor": [[8.24, -0.31, 0], [0.31, 8.24, 0], [0, 0, 6.65]]}, {"site": "O1", "mean": -2.65, "tensor": [[-2.11, 0.91, -0.39], [0.8, -3.14, 1.09], [-0.49, 1.3, -2.68]]}, {"site": "O2", "mean": -2.66, "tensor": [[-2.88, -0.35, -0.15], [-0.25, -2.72, 0.14], [-0.02, -0.1, -2.37]]}], "infrared_active_frequencies_cm-1": [145, 165, 182, 190, 255, 278, 310, 326, 354, 377, 402, 417, 428, 465, 530, 583, 627, 631], "permittivity_that_each_adds": [4.27, 0.35, 5.4, 0.02, 0.44, 0.43, 1.55, 2.95, 1.37, 1.58, 0.9, 0.0, 0.1, 1.8, 0.06, 0.05, 0.1, 0.28], "other_optical_frequencies_cm-1": [150, 174, 184, 224, 256, 265, 341, 348, 373, 383, 424, 446, 450, 493, 547, 567, 693, 812], "highest_polar_longitudinal_frequency_cm-1": 786}, "structure": {"cell": {"a": 9.25, "c": 8.698}, "sites": [["Sc", "18f", 0.0329, 0.2489, 0.6401], ["Re", "3a", 0, 0, 0], ["O", "18f", 0.0243, 0.1858, 0.8818], ["O", "18f", 0.0245, 0.217, 0.3945]], "relaxed_in": "r²SCAN", "starting_structure": "a calculated one from the Materials Project"}, "ground_state": {"method": "r²SCAN", "program": "dft", "energy_above_hull_meV_per_atom": 14, "magnetic_order": "antiferromagnetic", "kind_of_order_is_decided_in_this_method": false}, "notes_on_the_results": {"notes": ["Of the 21.7 that the ions add to the mean permittivity, 5.40 comes from the vibration at 182 cm⁻¹ (kinetic energy 43% O, 38% Sc and 19% Re), 4.27 from that at 145 cm⁻¹ (42% Sc, 36% O and 22% Re) and 2.95 from that at 326 cm⁻¹ (52% O and 45% Sc). The polar vibrations' mean frequency, weighted by what each adds and taken over inverse squares, is 214 cm⁻¹.", "The lowest optical vibration's kinetic energy is 42% Sc, 36% O and 22% Re, and the highest one's 99% O.", "Where the gap without exact exchange is narrow or closed, as it is here, HSE06's electronic permittivity can be far off.", "The structure's symmetry forbids piezoelectricity.", "For comparison, the crystal was relaxed again and calculated wholly in PBEsol, with a U of 2.5 eV on Re. Its volume there is 1.3% smaller. Its gap on the k-mesh is then 0.83 eV. That gives a mean electronic permittivity of 5.65 and a static one of 27.0, with the lowest vibration at 143 cm⁻¹. That relaxation, and any run in PBEsol with phonons or Berry phases, count in this record's times, but not in its values.", "The remaining notes are on the crystal's structure and ground state.", "The magnetic order is undecided, since the lowest states are too close to rank with confidence.", "The gap depends on the order: in r²SCAN and on the same k-points, another state, with a net moment of 1.0 μB per formula unit, has a gap that is 0.15 eV narrower.", "Without a U, the gap in r²SCAN of a compound with moments on an open d shell can be several times too narrow."]}, "run_times": {"this_property": ["r²SCAN finite-difference Γ-point phonons with their ground state (38 atoms, 80 k-points, spin-polarised): 12 min on 16 vCPUs (AMD EPYC).", "r²SCAN single point with Berry-phase polarisation, 20 runs (38 atoms, 5×5×5 k-mesh, spin-polarised): 22 s to 3.5 min each on 16 vCPUs, summing to 46 min.", "HSE06 single point (38 atoms, 3×3×3 k-mesh, spin-polarised): 39 s on 16 vCPUs (AMD EPYC).", "HSE06 DFPT permittivity and Born charges with their ground state (38 atoms, 3×3×3 k-mesh, further k-points of its own for the field's response, spin-polarised): 7.6 min on 32 vCPUs (Intel Xeon).", "PBEsol+U single point (38 atoms, 3×3×3 k-mesh, spin-polarised): 10 s on 4 vCPUs (AMD EPYC 9R45).", "PBEsol+U single point (38 atoms, 3×3×3 k-mesh, spin-polarised): 9 s on 16 vCPUs (Intel Xeon).", "PBEsol+U search for the lowest filling of the orbitals (38 atoms, 9 k-points, spin-polarised, light settings): 53 s on 4 vCPUs (AMD EPYC 9R45).", "PBEsol+U relaxation (38 atoms, 50 k-points, spin-polarised, 6 steps): 40 s on 4 vCPUs (Intel Xeon 6975P-C).", "PBEsol+U single point, 2 runs (38 atoms, spin-polarised): 13 s (108 k-points) and 16 s (128 k-points) on 16 vCPUs (AMD EPYC).", "PBEsol+U single point with band energies, 2 runs (38 atoms, 108 k-points, spin-polarised): 34 s (bands at 46 k-points) and 42 s (bands at 81 k-points) on 16 vCPUs (AMD EPYC).", "PBEsol+U DFPT Γ-point phonons, permittivity and Born charges with their ground state (38 atoms, 4×4×4 k-mesh, further k-points of its own for the field's response, spin-polarised): 7.2 min on 16 vCPUs (Intel Xeon).", "Together these used 22 vCPU-hours."]}}